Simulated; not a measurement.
{"material": "amorphous Zn₀.₆Y₀.₄O₀.₇₃N₀.₃₁ on InGaSb₂", "family": "amorphous insulators on silicon, germanium and other cubic channels", "design": {"channel": "InGaSb2", "host": "Zn", "guest": "Y", "share": 0.4, "nitrogen": 0.3}, "what": "one periodic stack of amorphous Zn₀.₆Y₀.₄O₀.₇₃N₀.₃₁ and InGaSb₂(001), with two interfaces", "formula": "Ga24In24Y40Zn60N34O81Sb40", "method": "A stack is periodic, with two abrupt interfaces on InGaSb₂(001), and has no native oxide, interlayer, hydrogen or fixed charge. Both of the channel's faces end in Ga and In. The insulator has just enough extra anions to take the electrons of the faces' cut bonds. The channel is an unstrained, ordered cell of eight atoms, and not a random alloy. The insulator was melted and quenched between the faces by the learned potential PET-MAD, with every mass set to 25 u, under restraints that keep the channel whole, its back bonds free of anions, the anions apart and the film unpolarised. Then r²SCAN relaxed it for up to about eight steps at one k-point, with the channel's inner planes held, and lined up the two sides by the potentials at their atoms. The insulator's edges are medians over 6 cells of the glass alone, which PET-MAD quenched and r²SCAN relaxed. They are from PBE0 with 1/ε∞ of exact exchange, in one snapshot of PET-MAD's zero-point and 300 K vibrations. The channel's edges are HSE06's at r²SCAN's lattice, with the valence edge raised as spin–orbit coupling raises r²SCAN's. The code is our DFT code, but for the channel's lattice and spin–orbit shift and the glass's ε∞, which are VASP's.", "check_against_measurements": {"summary": "This method failed its check, against internal photoemission from one group on 12 channels and photoemission from seven groups on silicon. Between channels, a change in the insulator's conduction edge over the channel's valence edge was 0.68 eV off (root mean square), where 0.5 was allowed and predicting no change gives 0.70. A change of insulator was 0.69 eV off for electrons, against 0.64, and 0.87 for holes, against 0.92. Without silica, both were about twice as far off as predicting no change. Against internal photoemission, the conduction edges of insulators other than silica lay 0.5 eV too low on silicon, on average, and 0.5 eV too high on germanium. Barriers for holes were 0.7 eV too high on average, and Al₂O₃'s and HfO₂'s on silicon 0.9 to 2.3 eV too high. Nine of the alloy channels weren't compared, SiGe among them. The channel's gap, which the barrier for electrons subtracts, is unchecked, as are the density, the permittivity and the bonds.", "properties": {}}, "caveats": ["The potential feels no long-range field, and it sets where the ions near the interface end up, and so the interface's dipole. Melting eight pairs again in r²SCAN moved their mean barriers by up to 0.7 eV, and the standard errors leave that out.", "A stack has a gap if r²SCAN gives it over 0.3 eV at its one k-point. The others are averaged in, and the mean is unsound if they are the majority.", "By our own rule, a cell is partly crystallised if its cations' strongest Bragg peak is over half a perfect crystal's. Glassy ones have 0.15 to 0.4 of it, and some lie between.", "The hybrid's gaps of these glasses can miss those of real films by about 2 eV either way. Silica's is 9.9 eV against a measured 8.9 (Afanas'ev and Stesmans, 2000)."], "caution": "Some of these results are doubtful; see the notes after them.", "this_stack": {"electron_barrier_ev": 1.629, "hole_barrier_ev": 1.277, "r2scan_gap_at_one_k_point_ev": 0.054}, "mean_of_all_stacks": {"electron_barrier_ev": 1.271, "hole_barrier_ev": 1.633, "percent_with_a_gap": 90.0}, "partly_crystallised": false, "strongest_bragg_peak_of_the_cations": 0.124, "mean_atom_of_the_channel_faces": {"bonds_to_insulator_anions": 2.0, "bonds_to_insulator_cations": 0.312, "bonds_along_the_face": 0.0, "share_with_under_four_bonds": 0.062}, "largest_force_left_ev_angstrom": 0.331, "quench_ps": 15.0, "structure_from_learned_potential": {"lattice_angstrom": [[12.697, 0.0, 0.0], [0.0, 12.697, 0.0], [0.0, 0.0, 37.424]], "sites_fractional": [["Ga", 0.024, 0.9885, 0.4302], ["In", 0.2089, 0.2155, 0.4218], ["Ga", 0.9835, 0.499, 0.4235], ["In", 0.267, 0.7469, 0.4134], ["Ga", 0.4538, 0.9524, 0.4271], ["In", 0.7799, 0.2839, 0.4269], ["Ga", 0.5587, 0.4935, 0.4543], ["In", 0.7047, 0.7318, 0.4251], ["Sb", 0.1051, 0.3724, 0.3805], ["Sb", 0.3784, 0.1181, 0.3856], ["Sb", 0.112, 0.8668, 0.3796], ["Sb", 0.4009, 0.6019, 0.3823], ["Sb", 0.6106, 0.3804, 0.3897], ["Sb", 0.8866, 0.1167, 0.3884], ["Sb", 0.6, 0.8737, 0.3808], ["Sb", 0.8716, 0.6327, 0.3839], ["Ga", 0.9934, 0.2418, 0.3398], ["In", 0.2495, 0.0001, 0.3395], ["Ga", 0.9908, 0.7441, 0.3389], ["In", 0.2496, 0.4992, 0.3403], ["Ga", 0.4995, 0.2511, 0.343], ["In", 0.7482, 0.9992, 0.3421], ["Ga", 0.4912, 0.7428, 0.3391], ["In", 0.7442, 0.4962, 0.3418], ["Sb", 0.1164, 0.125, 0.2969], ["Sb", 0.3836, 0.375, 0.2969], ["Sb", 0.1164, 0.625, 0.2969], ["Sb", 0.3836, 0.875, 0.2969], ["Sb", 0.6164, 0.125, 0.2969], ["Sb", 0.8836, 0.375, 0.2969], ["Sb", 0.6164, 0.625, 0.2969], ["Sb", 0.8836, 0.875, 0.2969], ["Ga", 0.0, 0.0, 0.2545], ["In", 0.25, 0.25, 0.2545], ["Ga", 0.0, 0.5, 0.2545], ["In", 0.25, 0.75, 0.2545], ["Ga", 0.5, 0.0, 0.2545], ["In", 0.75, 0.25, 0.2545], ["Ga", 0.5, 0.5, 0.2545], ["In", 0.75, 0.75, 0.2545], ["Sb", 0.1164, 0.375, 0.2121], ["Sb", 0.3836, 0.125, 0.2121], ["Sb", 0.1164, 0.875, 0.2121], ["Sb", 0.3836, 0.625, 0.2121], ["Sb", 0.6164, 0.375, 0.2121], ["Sb", 0.8836, 0.125, 0.2121], ["Sb", 0.6164, 0.875, 0.2121], ["Sb", 0.8836, 0.625, 0.2121], ["Ga", 0.0, 0.25, 0.1696], ["In", 0.25, 0.0, 0.1696], ["Ga", 0.0, 0.75, 0.1696], ["In", 0.25, 0.5, 0.1696], ["Ga", 0.5, 0.25, 0.1696], ["In", 0.75, 0.0, 0.1696], ["Ga", 0.5, 0.75, 0.1696], ["In", 0.75, 0.5, 0.1696], ["Sb", 0.1164, 0.125, 0.1272], ["Sb", 0.3836, 0.375, 0.1272], ["Sb", 0.1164, 0.625, 0.1272], ["Sb", 0.3836, 0.875, 0.1272], ["Sb", 0.6164, 0.125, 0.1272], ["Sb", 0.8836, 0.375, 0.1272], ["Sb", 0.6164, 0.625, 0.1272], ["Sb", 0.8836, 0.875, 0.1272], ["Ga", 0.0014, 0.9993, 0.0823], ["In", 0.2493, 0.2518, 0.0838], ["Ga", 0.0013, 0.5004, 0.086], ["In", 0.2519, 0.7465, 0.0849], ["Ga", 0.5063, 0.996, 0.0834], ["In", 0.7578, 0.2445, 0.0835], ["Ga", 0.4944, 0.5039, 0.0843], ["In", 0.7431, 0.7586, 0.0837], ["Sb", 0.1237, 0.3903, 0.0435], ["Sb", 0.3917, 0.1264, 0.0421], ["Sb", 0.1095, 0.8567, 0.0418], ["Sb", 0.3849, 0.6312, 0.0391], ["Sb", 0.6276, 0.3873, 0.044], ["Sb", 0.899, 0.1356, 0.0368], ["Sb", 0.6348, 0.893, 0.0358], ["Sb", 0.8937, 0.6377, 0.0455], ["Ga", 0.9916, 0.3012, 0.9978], ["In", 0.259, 0.9735, 0.0068], ["Ga", 0.0231, 0.7065, 0.9931], ["In", 0.2303, 0.529, 0.9959], ["Ga", 0.5678, 0.2145, 0.0124], ["In", 0.7689, 0.0377, 0.9849], ["Ga", 0.4843, 0.7871, 0.0007], ["In", 0.7729, 0.5128, 0.003], ["N", 0.44, 0.7294, 0.7762], ["Zn", 0.9007, 0.065, 0.8137], ["N", 0.7713, 0.7454, 0.8946], ["Y", 0.7658, 0.4072, 0.7851], ["Zn", 0.1876, 0.7808, 0.6871], ["Zn", 0.118, 0.3531, 0.6867], ["Y", 0.1975, 0.1792, 0.9373], ["O", 0.8821, 0.6856, 0.5984], ["O", 0.8739, 0.9024, 0.5483], ["Y", 0.9126, 0.0516, 0.5751], ["N", 0.072, 0.7989, 0.6549], ["O", 0.5813, 0.127, 0.8266], ["O", 0.0716, 0.2837, 0.957], ["O", 0.0804, 0.4957, 0.6697], ["O", 0.4138, 0.5102, 0.4726], ["N", 0.6892, 0.8102, 0.7547], ["O", 0.2137, 0.3059, 0.4678], ["Zn", 0.4489, 0.1055, 0.7261], ["N", 0.7387, 0.3024, 0.9086], ["O", 0.3721, 0.1965, 0.9413], ["O", 0.4569, 0.2525, 0.7259], ["Zn", 0.0792, 0.6983, 0.4773], ["Zn", 0.8923, 0.8392, 0.4761], ["Y", 0.4698, 0.057, 0.9493], ["N", 0.9251, 0.1443, 0.715], ["O", 0.2001, 0.6255, 0.602], ["O", 0.8704, 0.374, 0.7401], ["N", 0.3376, 0.9802, 0.8338], ["O", 0.1849, 0.8222, 0.9255], ["Zn", 0.1254, 0.1441, 0.7894], ["N", 0.505, 0.3716, 0.6502], ["O", 0.2125, 0.2097, 0.5661], ["N", 0.8736, 0.6618, 0.6929], ["Zn", 0.7252, 0.1881, 0.8291], ["Zn", 0.8178, 0.8576, 0.782], ["O", 0.5334, 0.8128, 0.5009], ["O", 0.2186, 0.4754, 0.5281], ["Zn", 0.9625, 0.817, 0.6895], ["Zn", 0.3563, 0.3755, 0.6555], ["N", 0.62, 0.408, 0.4914], ["O", 0.2541, 0.1303, 0.7609], ["O", 0.4095, 0.9536, 0.9084], ["Y", 0.2227, 0.9362, 0.476], ["O", 0.3672, 0.3014, 0.7955], ["O", 0.2014, 0.4769, 0.7864], ["Zn", 0.7612, 0.2126, 0.6055], ["N", 0.7163, 0.5332, 0.949], ["O", 0.6938, 0.3533, 0.8354], ["Zn", 0.9775, 0.4916, 0.8597], ["Y", 0.7978, 0.4942, 0.7022], ["O", 0.0598, 0.0579, 0.5375], ["Y", 0.7479, 0.8004, 0.5723], ["Y", 0.4543, 0.8478, 0.5532], ["Y", 0.5333, 0.2898, 0.8089], ["O", 0.2604, 0.2865, 0.6814], ["Y", 0.1929, 0.2178, 0.6267], ["N", 0.9657, 0.4967, 0.809], ["O", 0.3735, 0.6925, 0.5367], ["N", 0.4914, 0.0026, 0.7617], ["Zn", 0.0889, 0.5909, 0.7952], ["Y", 0.3685, 0.6281, 0.5916], ["Zn", 0.0222, 0.6071, 0.6985], ["Zn", 0.8198, 0.7216, 0.6495], ["O", 0.2167, 0.0381, 0.6238], ["Zn", 0.5805, 0.5133, 0.6478], ["O", 0.6609, 0.5051, 0.6042], ["Y", 0.4254, 0.6974, 0.4767], ["Zn", 0.4456, 0.5833, 0.8744], ["Zn", 0.0932, 0.2256, 0.8656], ["Zn", 0.0232, 0.9014, 0.5301], ["Zn", 0.9765, 0.272, 0.7313], ["N", 0.7511, 0.8239, 0.4729], ["Zn", 0.0762, 0.7841, 0.8398], ["O", 0.583, 0.0805, 0.9071], ["Y", 0.1097, 0.4298, 0.9226], ["Y", 0.3717, 0.9688, 0.6442], ["O", 0.776, 0.0151, 0.7842], ["O", 0.1695, 0.033, 0.9645], ["Zn", 0.7172, 0.5053, 0.511], ["Zn", 0.9727, 0.3912, 0.6357], ["N", 0.4567, 0.4803, 0.5667], ["N", 0.5, 0.0866, 0.6372], ["Zn", 0.0868, 0.5213, 0.5472], ["N", 0.5979, 0.6367, 0.4557], ["Y", 0.6256, 0.427, 0.8819], ["N", 0.9206, 0.768, 0.8094], ["Zn", 0.5763, 0.5955, 0.9473], ["Zn", 0.8091, 0.6129, 0.9177], ["O", 0.3481, 0.0024, 0.7017], ["Zn", 0.6245, 0.0368, 0.7839], ["Y", 0.2885, 0.6218, 0.7598], ["O", 0.6969, 0.33, 0.7003], ["O", 0.4195, 0.027, 0.5589], ["N", 0.3738, 0.5476, 0.8282], ["O", 0.9989, 0.3438, 0.8813], ["Zn", 0.8346, 0.0588, 0.8957], ["N", 0.1272, 0.0906, 0.8898], ["O", 0.6025, 0.5909, 0.8545], ["O", 0.3737, 0.4884, 0.723], ["Zn", 0.7898, 0.3857, 0.9449], ["Y", 0.8276, 0.5246, 0.5883], ["O", 0.3562, 0.7136, 0.8789], ["O", 0.6134, 0.1175, 0.5218], ["O", 0.0239, 0.0331, 0.7867], ["Zn", 0.3782, 0.6113, 0.6878], ["Y", 0.4348, 0.127, 0.5084], ["N", 0.5507, 0.8398, 0.8403], ["O", 0.0848, 0.6752, 0.5337], ["Zn", 0.5469, 0.3811, 0.5948], ["N", 0.9078, 0.873, 0.7327], ["O", 0.2694, 0.0786, 0.5041], ["O", 0.0925, 0.8854, 0.5791], ["Zn", 0.9085, 0.3521, 0.4894], ["Zn", 0.7403, 0.9183, 0.7224], ["O", 0.2299, 0.3251, 0.8901], ["Y", 0.3542, 0.808, 0.9279], ["Zn", 0.0852, 0.9392, 0.6314], ["Zn", 0.8851, 0.6237, 0.7936], ["Zn", 0.228, 0.7245, 0.5273], ["O", 0.0906, 0.6537, 0.7432], ["O", 0.8372, 0.451, 0.6463], ["O", 0.8195, 0.4211, 0.5374], ["O", 0.027, 0.3243, 0.5172], ["O", 0.9465, 0.5582, 0.9047], ["N", 0.6265, 0.1344, 0.977], ["Y", 0.0564, 0.7253, 0.5963], ["Y", 0.6387, 0.9535, 0.4965], ["Zn", 0.5152, 0.2264, 0.647], ["O", 0.5823, 0.4349, 0.7744], ["O", 0.1496, 0.5548, 0.8814], ["O", 0.9557, 0.0267, 0.632], ["O", 0.702, 0.2361, 0.7772], ["O", 0.1121, 0.3277, 0.7399], ["O", 0.634, 0.5431, 0.6947], ["Zn", 0.5819, 0.58, 0.5658], ["Zn", 0.661, 0.7138, 0.4973], ["O", 0.4959, 0.7186, 0.9566], ["N", 0.0393, 0.8614, 0.4764], ["O", 0.1488, 0.8976, 0.727], ["Zn", 0.7497, 0.3187, 0.6526], ["Y", 0.554, 0.7634, 0.638], ["N", 0.3541, 0.8571, 0.4446], ["O", 0.6242, 0.9188, 0.5548], ["Zn", 0.3665, 0.0455, 0.7898], ["O", 0.3933, 0.8967, 0.982], ["O", 0.4144, 0.2882, 0.522], ["Y", 0.2351, 0.4813, 0.472], ["Zn", 0.9524, 0.0156, 0.7366], ["O", 0.2631, 0.8754, 0.5281], ["O", 0.1258, 0.2712, 0.8167], ["O", 0.4902, 0.5012, 0.9167], ["O", 0.879, 0.3876, 0.9851], ["Y", 0.7558, 0.1826, 0.725], ["Zn", 0.2322, 0.032, 0.862], ["Zn", 0.5901, 0.0193, 0.6709], ["Zn", 0.0643, 0.39, 0.7871], ["O", 0.0694, 0.5539, 0.4587], ["Zn", 0.7775, 0.9683, 0.6448], ["O", 0.5592, 0.7224, 0.5815], ["O", 0.9671, 0.7838, 0.9542], ["Y", 0.0752, 0.6856, 0.9158], ["Zn", 0.6433, 0.7513, 0.8667], ["O", 0.7497, 0.0567, 0.6016], ["Zn", 0.7706, 0.704, 0.7314], ["Y", 0.5861, 0.0744, 0.5802], ["O", 0.2409, 0.6789, 0.4705], ["Y", 0.0662, 0.9444, 0.9266], ["N", 0.723, 0.0327, 0.691], ["Y", 0.5415, 0.4029, 0.7159], ["Y", 0.5086, 0.0027, 0.8617], ["Y", 0.5268, 0.5827, 0.8008], ["N", 0.0075, 0.4631, 0.5877], ["O", 0.4574, 0.6124, 0.6446], ["N", 0.1083, 0.6071, 0.9692], ["Zn", 0.1408, 0.495, 0.6198], ["N", 0.3085, 0.7273, 0.7091], ["O", 0.0076, 0.8251, 0.881], ["Zn", 0.2218, 0.0202, 0.7287], ["N", 0.1804, 0.7202, 0.8112], ["O", 0.7173, 0.6342, 0.5396], ["O", 0.5073, 0.8804, 0.6766], ["O", 0.4782, 0.3454, 0.8647], ["Y", 0.7048, 0.2682, 0.5245], ["O", 0.8826, 0.4128, 0.4435], ["O", 0.2646, 0.4311, 0.9526], ["N", 0.0422, 0.2644, 0.6495], ["Y", 0.2807, 0.3908, 0.8324], ["O", 0.7748, 0.5711, 0.7625], ["O", 0.4, 0.8262, 0.6109], ["Zn", 0.6636, 0.1897, 0.9281], ["O", 0.6209, 0.2537, 0.5799], ["Y", 0.2244, 0.0162, 0.5619], ["O", 0.2568, 0.3882, 0.6156], ["O", 0.8053, 0.2372, 0.4792], ["Y", 0.2944, 0.3123, 0.7422], ["Y", 0.431, 0.852, 0.7274], ["Y", 0.1321, 0.1946, 0.5074], ["Zn", 0.9618, 0.1442, 0.6652], ["Zn", 0.951, 0.3359, 0.5617], ["Y", 0.3062, 0.3622, 0.5586], ["Zn", 0.8359, 0.8418, 0.9281], ["O", 0.8555, 0.2152, 0.5634], ["Y", 0.3816, 0.3572, 0.9178], ["N", 0.7254, 0.8247, 0.6319], ["Zn", 0.8679, 0.7688, 0.8569], ["Zn", 0.5794, 0.8156, 0.7896], ["Zn", 0.8654, 0.2727, 0.8814], ["O", 0.5081, 0.0244, 0.4659], ["Zn", 0.2469, 0.6211, 0.8491], ["N", 0.8579, 0.989, 0.9381], ["O", 0.1216, 0.0818, 0.4504], ["Y", 0.3709, 0.8013, 0.8277], ["Zn", 0.4876, 0.4248, 0.5177], ["N", 0.8484, 0.1382, 0.8545], ["Y", 0.0538, 0.8138, 0.7636]]}, "structure_after_r2scan": {"lattice_angstrom": [[12.697, 0.0, 0.0], [0.0, 12.697, 0.0], [0.0, 0.0, 37.424]], "sites_fractional": [["Ga", 0.0289, 0.9816, 0.4326], ["In", 0.2089, 0.2147, 0.4222], ["Ga", 0.9884, 0.4989, 0.4228], ["In", 0.2676, 0.7506, 0.4145], ["Ga", 0.4591, 0.9556, 0.4265], ["In", 0.7874, 0.2866, 0.4279], ["Ga", 0.5634, 0.4972, 0.4545], ["In", 0.7107, 0.7351, 0.4246], ["Sb", 0.1059, 0.3695, 0.3799], ["Sb", 0.38, 0.1211, 0.3853], ["Sb", 0.1117, 0.8658, 0.3791], ["Sb", 0.3974, 0.6053, 0.3812], ["Sb", 0.6137, 0.3772, 0.3898], ["Sb", 0.8888, 0.1153, 0.3891], ["Sb", 0.6014, 0.8736, 0.3797], ["Sb", 0.8734, 0.6321, 0.3834], ["Ga", 0.9926, 0.2402, 0.3401], ["In", 0.2502, 0.0007, 0.3403], ["Ga", 0.9909, 0.7434, 0.3385], ["In", 0.2484, 0.4972, 0.3403], ["Ga", 0.501, 0.2515, 0.3428], ["In", 0.7496, 0.0005, 0.3425], ["Ga", 0.4922, 0.7429, 0.3388], ["In", 0.7442, 0.4953, 0.3423], ["Sb", 0.1164, 0.125, 0.2969], ["Sb", 0.3836, 0.375, 0.2969], ["Sb", 0.1164, 0.625, 0.2969], ["Sb", 0.3836, 0.875, 0.2969], ["Sb", 0.6164, 0.125, 0.2969], ["Sb", 0.8836, 0.375, 0.2969], ["Sb", 0.6164, 0.625, 0.2969], ["Sb", 0.8836, 0.875, 0.2969], ["Ga", 0.0, 0.0, 0.2545], ["In", 0.25, 0.25, 0.2545], ["Ga", 0.0, 0.5, 0.2545], ["In", 0.25, 0.75, 0.2545], ["Ga", 0.5, 0.0, 0.2545], ["In", 0.75, 0.25, 0.2545], ["Ga", 0.5, 0.5, 0.2545], ["In", 0.75, 0.75, 0.2545], ["Sb", 0.1164, 0.375, 0.2121], ["Sb", 0.3836, 0.125, 0.2121], ["Sb", 0.1164, 0.875, 0.2121], ["Sb", 0.3836, 0.625, 0.2121], ["Sb", 0.6164, 0.375, 0.2121], ["Sb", 0.8836, 0.125, 0.2121], ["Sb", 0.6164, 0.875, 0.2121], ["Sb", 0.8836, 0.625, 0.2121], ["Ga", 0.0, 0.25, 0.1696], ["In", 0.25, 0.0, 0.1696], ["Ga", 0.0, 0.75, 0.1696], ["In", 0.25, 0.5, 0.1696], ["Ga", 0.5, 0.25, 0.1696], ["In", 0.75, 0.0, 0.1696], ["Ga", 0.5, 0.75, 0.1696], ["In", 0.75, 0.5, 0.1696], ["Sb", 0.1164, 0.125, 0.1272], ["Sb", 0.3836, 0.375, 0.1272], ["Sb", 0.1164, 0.625, 0.1272], ["Sb", 0.3836, 0.875, 0.1272], ["Sb", 0.6164, 0.125, 0.1272], ["Sb", 0.8836, 0.375, 0.1272], ["Sb", 0.6164, 0.625, 0.1272], ["Sb", 0.8836, 0.875, 0.1272], ["Ga", 0.0017, 0.9994, 0.0819], ["In", 0.25, 0.2514, 0.0839], ["Ga", 0.0016, 0.5001, 0.0862], ["In", 0.2512, 0.7472, 0.0843], ["Ga", 0.5071, 0.9961, 0.0832], ["In", 0.758, 0.2446, 0.0828], ["Ga", 0.4955, 0.5034, 0.0841], ["In", 0.7443, 0.7583, 0.0833], ["Sb", 0.1255, 0.3915, 0.0438], ["Sb", 0.39, 0.1249, 0.0421], ["Sb", 0.108, 0.8574, 0.0408], ["Sb", 0.3869, 0.6318, 0.039], ["Sb", 0.6258, 0.3867, 0.0428], ["Sb", 0.9, 0.1355, 0.0361], ["Sb", 0.6363, 0.8934, 0.0352], ["Sb", 0.8951, 0.6364, 0.0454], ["Ga", 0.9928, 0.3037, 0.9978], ["In", 0.2605, 0.9736, 0.0059], ["Ga", 0.0219, 0.7036, 0.9921], ["In", 0.2321, 0.5299, 0.9956], ["Ga", 0.5646, 0.2126, 0.0118], ["In", 0.7689, 0.0374, 0.9839], ["Ga", 0.485, 0.7886, 0.0004], ["In", 0.7722, 0.5125, 0.0027], ["N", 0.4341, 0.7309, 0.7729], ["Zn", 0.9012, 0.0718, 0.8108], ["N", 0.7706, 0.7485, 0.8928], ["Y", 0.7702, 0.4114, 0.7855], ["Zn", 0.1985, 0.7527, 0.6754], ["Zn", 0.1238, 0.3536, 0.6874], ["Y", 0.2015, 0.1842, 0.9369], ["O", 0.885, 0.6892, 0.5976], ["O", 0.8766, 0.9037, 0.5452], ["Y", 0.9163, 0.0532, 0.574], ["N", 0.0793, 0.8021, 0.6519], ["O", 0.583, 0.1271, 0.8249], ["O", 0.0735, 0.2861, 0.9575], ["O", 0.0877, 0.4976, 0.6706], ["O", 0.4184, 0.5133, 0.4718], ["N", 0.6997, 0.81, 0.7549], ["O", 0.2158, 0.3094, 0.4668], ["Zn", 0.4522, 0.1053, 0.7248], ["N", 0.7411, 0.3026, 0.9086], ["O", 0.3762, 0.1992, 0.9404], ["O", 0.4645, 0.2524, 0.7267], ["Zn", 0.0825, 0.7002, 0.4772], ["Zn", 0.8937, 0.8456, 0.4793], ["Y", 0.4711, 0.0576, 0.9482], ["N", 0.9232, 0.1471, 0.7119], ["O", 0.2039, 0.6292, 0.6013], ["O", 0.8873, 0.3864, 0.7424], ["N", 0.3417, 0.9833, 0.8333], ["O", 0.1859, 0.8241, 0.9264], ["Zn", 0.1288, 0.1585, 0.7888], ["N", 0.5145, 0.3725, 0.6499], ["O", 0.2181, 0.2146, 0.5652], ["N", 0.8825, 0.6646, 0.6926], ["Zn", 0.7269, 0.1915, 0.8283], ["Zn", 0.8385, 0.8645, 0.7749], ["O", 0.5374, 0.8159, 0.5001], ["O", 0.2251, 0.4767, 0.5275], ["Zn", 0.9731, 0.8109, 0.6892], ["Zn", 0.3654, 0.3758, 0.6553], ["N", 0.626, 0.4108, 0.4907], ["O", 0.2596, 0.1397, 0.7619], ["O", 0.4139, 0.9522, 0.9078], ["Y", 0.231, 0.9433, 0.4751], ["O", 0.3728, 0.3092, 0.7955], ["O", 0.2052, 0.4787, 0.7841], ["Zn", 0.7665, 0.2143, 0.6057], ["N", 0.7196, 0.5352, 0.9487], ["O", 0.6988, 0.3577, 0.8358], ["Zn", 0.9825, 0.4946, 0.8598], ["Y", 0.8075, 0.495, 0.7031], ["O", 0.0649, 0.0632, 0.5362], ["Y", 0.7484, 0.8009, 0.5724], ["Y", 0.4592, 0.8511, 0.5528], ["Y", 0.5373, 0.2946, 0.8094], ["O", 0.2675, 0.2898, 0.6812], ["Y", 0.1995, 0.2206, 0.627], ["N", 0.9731, 0.5039, 0.8092], ["O", 0.3777, 0.6958, 0.5361], ["N", 0.4923, 0.9969, 0.7593], ["Zn", 0.0984, 0.595, 0.798], ["Y", 0.3733, 0.6326, 0.5913], ["Zn", 0.0307, 0.6069, 0.7005], ["Zn", 0.8254, 0.7244, 0.6491], ["O", 0.2208, 0.0412, 0.6207], ["Zn", 0.5938, 0.5132, 0.6478], ["O", 0.6688, 0.5065, 0.603], ["Y", 0.4297, 0.701, 0.4767], ["Zn", 0.4492, 0.5869, 0.8745], ["Zn", 0.0974, 0.2317, 0.8655], ["Zn", 0.0296, 0.9082, 0.5287], ["Zn", 0.9769, 0.2731, 0.7296], ["N", 0.7537, 0.8267, 0.4719], ["Zn", 0.069, 0.7873, 0.8394], ["O", 0.5881, 0.0775, 0.9067], ["Y", 0.1102, 0.4338, 0.9232], ["Y", 0.3715, 0.9732, 0.642], ["O", 0.7785, 0.0268, 0.7782], ["O", 0.1761, 0.0364, 0.9636], ["Zn", 0.7224, 0.5084, 0.5113], ["Zn", 0.9781, 0.3929, 0.636], ["N", 0.4628, 0.4844, 0.5663], ["N", 0.5021, 0.0889, 0.6344], ["Zn", 0.0923, 0.5186, 0.5468], ["N", 0.6009, 0.641, 0.4542], ["Y", 0.6294, 0.4299, 0.8824], ["N", 0.9282, 0.7749, 0.8085], ["Zn", 0.5795, 0.5982, 0.9469], ["Zn", 0.8111, 0.6181, 0.9173], ["O", 0.3422, 0.0238, 0.6968], ["Zn", 0.6235, 0.0344, 0.7839], ["Y", 0.2905, 0.6149, 0.7559], ["O", 0.7093, 0.3282, 0.7029], ["O", 0.4236, 0.0299, 0.5572], ["N", 0.3753, 0.5509, 0.8287], ["O", 0.0007, 0.3468, 0.8817], ["Zn", 0.8368, 0.0607, 0.8947], ["N", 0.1309, 0.0951, 0.8893], ["O", 0.6044, 0.5928, 0.8538], ["O", 0.3838, 0.4831, 0.723], ["Zn", 0.7962, 0.3886, 0.9435], ["Y", 0.8348, 0.5264, 0.5884], ["O", 0.3605, 0.718, 0.8784], ["O", 0.6192, 0.1212, 0.5207], ["O", 0.0273, 0.0498, 0.7845], ["Zn", 0.3909, 0.5946, 0.6857], ["Y", 0.4407, 0.1319, 0.5075], ["N", 0.5512, 0.8415, 0.8365], ["O", 0.0901, 0.6749, 0.5319], ["Zn", 0.5536, 0.3854, 0.5948], ["N", 0.9456, 0.8756, 0.7335], ["O", 0.2748, 0.0856, 0.5024], ["O", 0.0991, 0.8859, 0.5762], ["Zn", 0.9125, 0.361, 0.491], ["Zn", 0.7054, 0.918, 0.722], ["O", 0.2324, 0.3284, 0.8901], ["Y", 0.3554, 0.8085, 0.9276], ["Zn", 0.0939, 0.942, 0.6293], ["Zn", 0.8931, 0.6293, 0.7928], ["Zn", 0.2321, 0.7292, 0.5269], ["O", 0.1041, 0.6546, 0.7436], ["O", 0.8415, 0.451, 0.6463], ["O", 0.8266, 0.4247, 0.5366], ["O", 0.0345, 0.3356, 0.5178], ["O", 0.9482, 0.559, 0.9052], ["N", 0.6266, 0.1339, 0.9769], ["Y", 0.059, 0.7274, 0.5938], ["Y", 0.6434, 0.9563, 0.4963], ["Zn", 0.5238, 0.227, 0.6463], ["O", 0.5863, 0.4401, 0.7748], ["O", 0.1501, 0.5574, 0.8819], ["O", 0.9715, 0.0341, 0.6283], ["O", 0.7057, 0.245, 0.7775], ["O", 0.1159, 0.3231, 0.7398], ["O", 0.6431, 0.5416, 0.695], ["Zn", 0.5873, 0.5841, 0.566], ["Zn", 0.6644, 0.7162, 0.4967], ["O", 0.4967, 0.7197, 0.9568], ["N", 0.0415, 0.8683, 0.4748], ["O", 0.22, 0.8887, 0.7404], ["Zn", 0.7568, 0.3192, 0.6547], ["Y", 0.5519, 0.767, 0.6389], ["N", 0.36, 0.8597, 0.4436], ["O", 0.628, 0.922, 0.5542], ["Zn", 0.3718, 0.0468, 0.789], ["O", 0.3951, 0.898, 0.9819], ["O", 0.4186, 0.2918, 0.5213], ["Y", 0.2399, 0.4835, 0.4717], ["Zn", 0.9613, 0.0214, 0.7337], ["O", 0.2699, 0.8794, 0.5263], ["O", 0.1297, 0.2827, 0.8171], ["O", 0.4929, 0.5043, 0.9167], ["O", 0.8815, 0.3909, 0.985], ["Y", 0.7558, 0.1709, 0.7271], ["Zn", 0.2355, 0.0381, 0.8607], ["Zn", 0.5767, 0.02, 0.6723], ["Zn", 0.0639, 0.3968, 0.7845], ["O", 0.0761, 0.5572, 0.4564], ["Zn", 0.7624, 0.9675, 0.645], ["O", 0.5652, 0.7271, 0.5814], ["O", 0.9639, 0.7794, 0.9542], ["Y", 0.0745, 0.6899, 0.9153], ["Zn", 0.6432, 0.7533, 0.8637], ["O", 0.7542, 0.0577, 0.6016], ["Zn", 0.7764, 0.704, 0.7303], ["Y", 0.5909, 0.0782, 0.5792], ["O", 0.2444, 0.6834, 0.4694], ["Y", 0.0699, 0.9495, 0.9252], ["N", 0.7136, 0.0302, 0.6909], ["Y", 0.5506, 0.4011, 0.7168], ["Y", 0.5119, 0.0015, 0.8609], ["Y", 0.5257, 0.5865, 0.8005], ["N", 0.0129, 0.4676, 0.5881], ["O", 0.4691, 0.6106, 0.6426], ["N", 0.1085, 0.6053, 0.9686], ["Zn", 0.1466, 0.4983, 0.6206], ["N", 0.3098, 0.7086, 0.7024], ["O", 0.0059, 0.8294, 0.8823], ["Zn", 0.2273, 0.0315, 0.7293], ["N", 0.1834, 0.7248, 0.8138], ["O", 0.7216, 0.6386, 0.5386], ["O", 0.4951, 0.8822, 0.6772], ["O", 0.4847, 0.3464, 0.8653], ["Y", 0.7107, 0.2717, 0.5245], ["O", 0.8876, 0.4149, 0.4434], ["O", 0.2667, 0.4311, 0.9528], ["N", 0.0502, 0.268, 0.6491], ["Y", 0.2799, 0.3946, 0.8316], ["O", 0.7817, 0.5751, 0.7619], ["O", 0.4006, 0.8263, 0.6094], ["Zn", 0.6659, 0.1891, 0.9277], ["O", 0.6288, 0.257, 0.5796], ["Y", 0.2299, 0.0209, 0.5604], ["O", 0.264, 0.3915, 0.6157], ["O", 0.8141, 0.2413, 0.4797], ["Y", 0.3006, 0.3125, 0.7423], ["Y", 0.3947, 0.8537, 0.7263], ["Y", 0.1382, 0.2034, 0.5089], ["Zn", 0.9646, 0.1476, 0.6625], ["Zn", 0.9578, 0.3382, 0.5627], ["Y", 0.3142, 0.3671, 0.5591], ["Zn", 0.8387, 0.8447, 0.9257], ["O", 0.8616, 0.2181, 0.5633], ["Y", 0.3849, 0.3603, 0.9172], ["N", 0.7243, 0.8229, 0.632], ["Zn", 0.8639, 0.7732, 0.8544], ["Zn", 0.5728, 0.8187, 0.7842], ["Zn", 0.8677, 0.2741, 0.8807], ["O", 0.5138, 0.0271, 0.4649], ["Zn", 0.2507, 0.625, 0.8508], ["N", 0.8623, 0.9912, 0.9375], ["O", 0.1254, 0.0827, 0.4484], ["Y", 0.368, 0.8038, 0.8258], ["Zn", 0.4933, 0.4282, 0.5176], ["N", 0.8495, 0.1392, 0.8532], ["Y", 0.0854, 0.8168, 0.7641]]}, "definitions": "The barrier for holes is the channel's valence edge less the insulator's, and that for electrons is the insulator's conduction edge less the channel's. By our own rule, the glass's valence edge passes over one filled level for every 20 anions, which in oxides usually puts it 0.2 to 0.7 eV under the highest, and with nitrogen can put it further. Its conduction edge passes over up to as many empty levels that are spread over fewer than ten atoms.", "notes_on_the_results": {"caveats": ["The channel has next to no gap in this calculation, and any that the real one has would lower the barrier for electrons."]}, "run_times": ["r²SCAN and HSE06 on the channel's crystal in our DFT code (8 atoms): 296 s on 16 vCPUs (Intel Xeon).", "melt, quench and vibrations of the glass with PET-MAD, 6 runs (123 atoms): 1,977 to 2,168 s each on 4 vCPUs (AMD EPYC).", "r²SCAN relaxation of the glass in our DFT code, 6 runs (123 atoms): 264 to 747 s each on 16 vCPUs (AMD EPYC, Intel Xeon).", "levels of the glass in our DFT code, once with HSE06 and twice with dielectric-dependent PBE0, 6 runs (123 atoms): 520 to 1,004 s each on 16 vCPUs (AMD EPYC, Intel Xeon).", "melt and quench of the insulator on the channel with PET-MAD, 10 runs (303 atoms): 586 to 1,377 s each on 16 vCPUs (AMD EPYC, Intel Xeon).", "r²SCAN relaxation of the stack in our DFT code, 10 runs (303 atoms): 472 to 1,339 s each on 16 vCPUs (AMD EPYC, Intel Xeon)."]}